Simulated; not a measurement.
{"formula": "Y2CuAl3", "space_group": "P3m1", "property": "electric field gradients and quadrupole couplings", "method": {"name": "r²SCAN", "program": "dft", "known_error": "In our tests on 74 crystals, 83 quadrupole couplings of various elements lay typically 10% from the measured ones, and within 25% four times in five, though small ones can be far off."}, "notes": ["The gradients are for atoms at rest. Vzz is the tensor's principal value of largest size. A coupling is the size of eQVzz/h, for the isotope's tabulated quadrupole moment Q (Stone, IAEA, INDC(NDS)-0833, 2021). A site's number counts its element's sites in the structure's order."], "caution": "The crystal's structure or ground state is in some doubt; see the notes after the results.", "structure": {"cell": {"a": 4.446, "c": 7.227}, "sites": [["Y", "1a", 0, 0, 0], ["Y", "1a", 0, 0, 0.4736], ["Cu", "1b", "1/3", "2/3", 0.198], ["Al", "1b", "1/3", "2/3", 0.7719], ["Al", "1c", "2/3", "1/3", 0.2496], ["Al", "1c", "2/3", "1/3", 0.7029]], "relaxed_in": "r²SCAN", "starting_structure": "a guess, made by putting other elements into another crystal's structure, and relaxing or resizing it with learned potentials"}, "values": {"sites": {"Y1": {"Vzz_1e21_V_per_m2": -2.54, "asymmetry": 0.0}, "Y2": {"Vzz_1e21_V_per_m2": -3.74, "asymmetry": 0.0}, "Cu": {"Vzz_1e21_V_per_m2": 2.9, "asymmetry": 0.0, "Vzz_axis": "along c", "isotope": "63Cu", "quadrupole_coupling_size_MHz": 15.4, "highest_NQR_line_MHz": 7.71}, "Al1": {"Vzz_1e21_V_per_m2": 0.87, "asymmetry": 0.0, "isotope": "27Al", "quadrupole_coupling_size_MHz": 3.08, "highest_NQR_line_MHz": 0.923}, "Al2": {"Vzz_1e21_V_per_m2": 3.78, "asymmetry": 0.0, "isotope": "27Al", "quadrupole_coupling_size_MHz": 13.4, "highest_NQR_line_MHz": 4.02}, "Al3": {"Vzz_1e21_V_per_m2": 1.32, "asymmetry": 0.0, "isotope": "27Al", "quadrupole_coupling_size_MHz": 4.68, "highest_NQR_line_MHz": 1.4}}}, "ground_state": {"method": "r²SCAN", "program": "dft", "energy_above_hull_meV_per_atom": 56, "magnetic_order": "none"}, "notes_on_the_results": {"notes": ["By Löwdin's projections, Cu's d orbitals hold 9.68 electrons, and dxy + dx²−y² − (dxz + dyz)/2 − dz² is −0.05, with z along the axis of Vzz. These counts move charge from anions to cations, so they compare only between sites with like neighbours, and to about 0.03 electron. A positive imbalance makes Vzz more positive, but uneven p orbitals, which aren't counted, often outweigh it.", "At Y1, Y2, Al1, Al2 and Al3, a coarser mesh of k-points may change the gradient by up to a quarter, or by 0.04 × 10²¹ V/m² where it is small.", "The remaining notes are on the crystal's structure and ground state.", "Another structure of this formula, one from Alexandria in space group Cm, lies 24 meV per atom below the crystal."]}, "run_times": {"this_property": ["r²SCAN single point with electric field gradients (6 atoms, 3,600 k-points): 18 s on 16 vCPUs (Intel Xeon).", "r²SCAN single point with electric field gradients (6 atoms, 1,764 k-points): 35 s on 4 vCPUs (Intel Xeon).", "r²SCAN single point (6 atoms, 847 k-points): 24 s on 4 vCPUs (Intel Xeon).", "Together these used 8.7 vCPU-minutes."]}}